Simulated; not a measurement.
{"formula": "Ta2Te3", "space_group": "C2/m", "property": "plasma frequency and Fermi velocity", "method": {"name": "r²SCAN+rVV10", "program": "The DFT code and BoltzTraP2 26.3.1", "known_error": "In our tests on 28 metals, its plasma frequencies missed the measured ones by 13% in the median and were mostly too high, most of all in the magnets Fe and FeSn, at 1.7 and 2.6 times the measured."}, "notes": ["BoltzTraP2 interpolated the bands from 216 irreducible k-points. The sums over the Fermi surface are at 300 K, without spin–orbit coupling. The plasma frequency is Drude's, unscreened. All electrons are taken to have one mean free path λ, which isn't calculated. Correlations that make electrons heavier are left out."], "caution": "The crystal's structure or ground state is in some doubt; see the notes after the results.", "structure": {"cell": {"a": 14.675, "b": 3.518, "c": 12.292, "beta": 123.48}, "sites": [["Ta", "4i", 0.0835, 0, 0.1448], ["Ta", "4i", 0.2721, 0, 0.6117], ["Te", "4i", 0.0695, 0, 0.3611], ["Te", "4i", 0.3103, 0, 0.2878], ["Te", "4i", 0.3968, 0, 0.0277]], "relaxed_in": "r²SCAN+rVV10", "starting_structure": "a measured one from the Crystallography Open Database"}, "values": {"plasma_frequency_eV": 1.64, "rms_fermi_velocity_1e5_m_per_s": 2.9, "resistivity_times_mean_free_path_1e-16_ohm_m2": 55.3, "lowest_plasma_frequency_eV": 1.17, "highest_plasma_frequency_eV": 1.88, "resistivity_times_mean_free_path_along_best_axis_1e-16_ohm_m2": 43.0, "resistivity_times_mean_free_path_along_worst_axis_1e-16_ohm_m2": 99.6}, "ground_state": {"method": "r²SCAN+rVV10", "program": "dft", "energy_above_hull_meV_per_atom": 0, "magnetic_order": "none"}, "notes_on_the_results": {"notes": ["The plasma frequency is 1.88 eV along b, 1.79 at 19° from a and 1.17 at 19° from the normal to the ab plane, with a root mean square of 1.64.", "The resistivity times λ is 43.0 × 10⁻¹⁶ Ω m² along b, 47.8 at 23° from a and 99.6 at 23° from the normal to the ab plane, with a harmonic mean of 55.3.", "The remaining notes are on the crystal's structure and ground state.", "Learned potentials relaxed some other structures of this formula and put them higher, and DFT didn't calculate them, so one may still be lower."]}, "run_times": {"this_property": ["r²SCAN+rVV10 single point with band energies, 3 runs (10 atoms, 225 k-points): from 12 s (bands at 88 k-points) to 28 s (bands at 216 k-points) on 16 vCPUs, summing to 64 s.", "BoltzTraP2, band interpolation and Boltzmann transport, 2 runs (10 atoms, 4 bands): 2 s (88 irreducible k-points) and 2 s (216 irreducible k-points) on 4 vCPUs (AMD EPYC).", "Together these used 17 vCPU-minutes."]}}